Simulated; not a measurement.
{"series": "W in place of Ru at the interfaces of RuAl (CsCl type)", "what_changes": "the other material or the faces that meet", "about": "These values are gathered from the members' own records, and the series may have further members that aren't given here. A pair of members is compared in the methods that have both. The methods disagree on it if two put it in opposite orders, each by more than any stated margin, and it's otherwise too close to tell if one is within that margin. Signs are counted likewise. A percentage is null where the mean size is within the margin. Agreement between methods doesn't show that they're right.", "quantities": [{"quantity": "segregation energy, in eV: the guest's lowest form at the interface less its lowest in the bulk, so negative where it's bound", "methods_and_checks": ["r²SCAN relaxations, from a learned potential's search, with the other methods as single points on those structures, scaled to their own lattices. They're at 0 K, with one guest in a small periodic cell. A guest is kept to its named sort of site, in the bulk too, though it may prefer another. In our tests on 6 cases at interfaces, twice the area moved the lowest segregation energy by 0.04 eV on average (8% of the mean size, and at most 0.11 eV), and the change in the work of separation by 0.07 eV on average (8% of the mean size, and at most 0.18 eV). Harder searches on other potentials found a form over 0.05 eV lower, in the bulk or at the interface, in none of 20 random cases, and on the faces in 4 of 20. None of those tests had a compound wire or SiO2. Too few measurements could be compared to pass or fail our segregation energies at interfaces. Against the only one, a loosely measured enthalpy at Al's interface with Al₂O₃, r²SCAN bound the guest too weakly, by 57% of the measured size."], "members": [{"member": "coincidence interface of RuAl(110) with N-terminated TiN(111)", "r²SCAN": -1.21, "PBEsol": -1.51, "RPBE": -1.27}, {"member": "coincidence interface of RuAl(110) with Si-terminated 3C-SiC(111)", "note": "In r²SCAN, at the interface, the cell without the guest is magnetic, which may be an artefact.", "r²SCAN": -0.18, "PBEsol": -0.35, "RPBE": -0.22}, {"member": "coincidence interface of RuAl(110) with Ti-terminated TiN(111)", "r²SCAN": 0.04, "PBEsol": -0.02, "RPBE": -0.01}, {"member": "coincidence interface of RuAl(110) with Ta-terminated WC-type TaN(0001)", "r²SCAN": 0.03, "PBEsol": -0.11, "RPBE": -0.07}, {"member": "coincidence interface of RuAl(110) with O-terminated α-quartz SiO2(0001)", "note": "In r²SCAN, at the interface, the final single point has forces of up to 0.25 eV/Å, so the form may lie somewhat lower. In r²SCAN and RPBE, at the interface, the cell without the guest is magnetic, which may be an artefact. The clean interface already has Ru on sites of the crystal's Al (2.4 to 2.6 Å from the plane). Sites here are named by their atoms in the clean cell. So a guest or vacancy in such an atom's place is really on the other sublattice, and its binding includes that antisite's removal, while the other element in its place restores the crystal's order.", "r²SCAN": -2.56, "PBEsol": -2.47, "RPBE": -2.35}], "agreement": {"margin": 0.05, "all methods": {"on_each_member's_sign": {"agree": 3, "disagree": 0, "too_close_to_tell": 2}, "on_each_pair's_order": {"agree": 9, "disagree": 0, "too_close_to_tell": 1}}, "PBEsol against r²SCAN": {"on_each_member's_sign": {"agree": 3, "disagree": 0, "too_close_to_tell": 2}, "on_each_pair's_order": {"agree": 9, "disagree": 0, "too_close_to_tell": 1}, "mean_difference": -0.116, "mean_absolute_difference_as_percent_of_the_mean_size": 18.9, "mean_absolute_difference_in_changes_between_members_as_percent_of_their_mean_size": 13.8}, "RPBE against r²SCAN": {"on_each_member's_sign": {"agree": 3, "disagree": 0, "too_close_to_tell": 2}, "on_each_pair's_order": {"agree": 9, "disagree": 0, "too_close_to_tell": 1}, "mean_difference": -0.008, "mean_absolute_difference_as_percent_of_the_mean_size": 11.4, "mean_absolute_difference_in_changes_between_members_as_percent_of_their_mean_size": 9.9}}}, {"quantity": "change in the ideal work of separation, in eV for each guest, when the interface is parted into two free faces, with the guest on the face of the wire", "methods_and_checks": ["r²SCAN relaxations, from a learned potential's search, with the other methods as single points on those structures, scaled to their own lattices. They're at 0 K, with one guest in a small periodic cell. A guest is kept to its named sort of site, in the bulk too, though it may prefer another. In our tests on 6 cases at interfaces, twice the area moved the lowest segregation energy by 0.04 eV on average (8% of the mean size, and at most 0.11 eV), and the change in the work of separation by 0.07 eV on average (8% of the mean size, and at most 0.18 eV). Harder searches on other potentials found a form over 0.05 eV lower, in the bulk or at the interface, in none of 20 random cases, and on the faces in 4 of 20. None of those tests had a compound wire or SiO2. This sort missed its lab check, of the sign of a guest's effect on adhesion. With the guest in the lowest form that counted on either face, r²SCAN (in some cases r²SCAN+rVV10) had the right sign in 12 of 13 cases where it lowers a measured adhesion, and in 6 of 11 where it raises one (3 of 11 before we found values on oxides' faces unsound, and stopped counting them). With the guest kept on the wire's face those were 9 of 13 and 9 of 11. Most of the measurements are loose, and a bare face can be far more reactive than a real one."], "members": [{"member": "coincidence interface of RuAl(110) with N-terminated TiN(111)", "note": "In r²SCAN, on the faces, the cell without the guest is magnetic, which may be an artefact.", "r²SCAN": 0.21, "PBEsol": 0.48, "RPBE": 0.33}, {"member": "coincidence interface of RuAl(110) with Si-terminated 3C-SiC(111)", "note": "In r²SCAN, at the interface, the cell without the guest is magnetic, which may be an artefact. In r²SCAN, PBEsol and RPBE, on the faces, the cell without the guest is magnetic, and the guest can change its moments. ", "r²SCAN": -0.81, "PBEsol": -0.69, "RPBE": -0.71}, {"member": "coincidence interface of RuAl(110) with Ti-terminated TiN(111)", "note": "In r²SCAN, PBEsol and RPBE, on the faces, the cell without the guest is magnetic, and the guest can change its moments. The clean RuAl parts more easily within itself, so this isn't where the joint would break, and its own atoms may also gain by staying on the other face.", "r²SCAN": -1.06, "PBEsol": -1.03, "RPBE": -0.95}, {"member": "coincidence interface of RuAl(110) with Ta-terminated WC-type TaN(0001)", "note": "In r²SCAN, on the faces, the cell without the guest is magnetic, which may be an artefact. The clean RuAl parts more easily within itself, so this isn't where the joint would break, and its own atoms may also gain by staying on the other face.", "r²SCAN": -1.01, "PBEsol": -0.9, "RPBE": -0.85}, {"member": "coincidence interface of RuAl(110) with O-terminated α-quartz SiO2(0001)", "note": "In r²SCAN, at the interface, the final single point has forces of up to 0.25 eV/Å, so the form may lie somewhat lower. In r²SCAN and RPBE, at the interface, the cell without the guest is magnetic, which may be an artefact. In r²SCAN and RPBE, on the faces, the cell without the guest is magnetic, which may be an artefact. The clean RuAl parts more easily within itself, so this isn't where the joint would break, and its own atoms may also gain by staying on the other face. So its faces are metastable, and the value of a guest that disturbs them is unsure by up to about 1.3 eV. The bare oxygen-rich face is far more reactive than a real one, and the lowest way of pairing its oxygens wasn't searched for. The clean interface already has Ru on sites of the crystal's Al (2.4 to 2.6 Å from the plane). Sites here are named by their atoms in the clean cell. So a guest or vacancy in such an atom's place is really on the other sublattice, and its binding includes that antisite's removal, while the other element in its place restores the crystal's order.", "r²SCAN": 0.23, "PBEsol": 0.25, "RPBE": 0.22}], "agreement": {"margin": 0.05, "all methods": {"on_each_member's_sign": {"agree": 5, "disagree": 0}, "on_each_pair's_order": {"agree": 8, "disagree": 0, "too_close_to_tell": 2}}, "PBEsol against r²SCAN": {"on_each_member's_sign": {"agree": 5, "disagree": 0}, "on_each_pair's_order": {"agree": 8, "disagree": 0, "too_close_to_tell": 2}, "mean_difference": 0.11, "mean_absolute_difference_as_percent_of_the_mean_size": 16.6, "mean_absolute_difference_in_changes_between_members_as_percent_of_their_mean_size": 15.5}, "RPBE against r²SCAN": {"on_each_member's_sign": {"agree": 5, "disagree": 0}, "on_each_pair's_order": {"agree": 8, "disagree": 0, "too_close_to_tell": 2}, "mean_difference": 0.096, "mean_absolute_difference_as_percent_of_the_mean_size": 15.1, "mean_absolute_difference_in_changes_between_members_as_percent_of_their_mean_size": 9.5}}}, {"quantity": "change in the ideal work of separation, in eV for each guest, when the interface is parted into two free faces, with the guest on the face of the other material", "methods_and_checks": ["r²SCAN relaxations, from a learned potential's search, with the other methods as single points on those structures, scaled to their own lattices. They're at 0 K, with one guest in a small periodic cell. A guest is kept to its named sort of site, in the bulk too, though it may prefer another. In our tests on 6 cases at interfaces, twice the area moved the lowest segregation energy by 0.04 eV on average (8% of the mean size, and at most 0.11 eV), and the change in the work of separation by 0.07 eV on average (8% of the mean size, and at most 0.18 eV). Harder searches on other potentials found a form over 0.05 eV lower, in the bulk or at the interface, in none of 20 random cases, and on the faces in 4 of 20. None of those tests had a compound wire or SiO2. This sort missed its lab check, of the sign of a guest's effect on adhesion. With the guest in the lowest form that counted on either face, r²SCAN (in some cases r²SCAN+rVV10) had the right sign in 12 of 13 cases where it lowers a measured adhesion, and in 6 of 11 where it raises one (3 of 11 before we found values on oxides' faces unsound, and stopped counting them). With the guest kept on the wire's face those were 9 of 13 and 9 of 11. Most of the measurements are loose, and a bare face can be far more reactive than a real one."], "members": [{"member": "coincidence interface of RuAl(110) with N-terminated TiN(111)", "note": "In r²SCAN, on the faces, the cell without the guest is magnetic, which may be an artefact.", "r²SCAN": -0.07, "PBEsol": -0.5, "RPBE": -0.03}, {"member": "coincidence interface of RuAl(110) with Si-terminated 3C-SiC(111)", "note": "In r²SCAN, at the interface, the cell without the guest is magnetic, which may be an artefact. In r²SCAN, PBEsol and RPBE, on the faces, the cell without the guest is magnetic, and the guest can change its moments. ", "r²SCAN": 2.05, "PBEsol": 1.89, "RPBE": 1.81}, {"member": "coincidence interface of RuAl(110) with Ta-terminated WC-type TaN(0001)", "note": "In r²SCAN, on the faces, the cell without the guest is magnetic, which may be an artefact. The clean RuAl parts more easily within itself, so this isn't where the joint would break, and its own atoms may also gain by staying on the other face.", "r²SCAN": 0.89, "PBEsol": 1.18, "RPBE": 0.78}], "agreement": {"margin": 0.05, "all methods": {"on_each_member's_sign": {"agree": 2, "disagree": 0, "too_close_to_tell": 1}, "on_each_pair's_order": {"agree": 3, "disagree": 0}}, "PBEsol against r²SCAN": {"on_each_member's_sign": {"agree": 3, "disagree": 0}, "on_each_pair's_order": {"agree": 3, "disagree": 0}, "mean_difference": -0.1, "mean_absolute_difference_as_percent_of_the_mean_size": 29.2, "mean_absolute_difference_in_changes_between_members_as_percent_of_their_mean_size": 34.0}, "RPBE against r²SCAN": {"on_each_member's_sign": {"agree": 2, "disagree": 0, "too_close_to_tell": 1}, "on_each_pair's_order": {"agree": 3, "disagree": 0}, "mean_difference": -0.103, "mean_absolute_difference_as_percent_of_the_mean_size": 13.0, "mean_absolute_difference_in_changes_between_members_as_percent_of_their_mean_size": 13.2}}}]}